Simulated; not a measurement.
{"material": "amorphous Zr₀.₇Mg₀.₃O₁.₇ on 4H-SiC", "family": "amorphous insulators on GaN and silicon carbide", "design": {"channel": "4H-SiC", "host": "Zr", "guest": "Mg", "share": 0.3, "nitrogen": 0}, "what": "one cell of amorphous Zr₀.₇Mg₀.₃O₁.₇", "formula": "Mg12Zr28O68", "method": "Quenched from the melt with the learned potential PET-MAD, which also gave the vibrations, and relaxed with its cell in r²SCAN (our DFT code). The gap with vibrations is from one snapshot, so its difference from the gap at rest is noisy. A gap is at Γ. It passes over one filled level for every 20 anions, and up to as many empty ones that are spread over fewer than ten atoms. The optical permittivity is from r²SCAN in VASP.", "check_against_measurements": {"summary": "Barriers for holes were compared with 18 photoemission values from three groups, mostly of simple oxides on GaN. A change of insulator within one group's values was 0.63 eV off, against 1.03 eV for predicting no change, but among the metal oxides alone it was hardly better than predicting no change. Barriers for electrons failed the same check (1.6 eV off, no better than no change), and oxynitrides, the interface's own dipole and the other properties are unchecked.", "properties": {"barrier for holes": {"bar": "missed, with an error in a change of 0.63 eV, where 0.5 was allowed and predicting no change gives 1.03", "least_change_taken_as_resolved": "0.65 eV"}}, "failed": {"barrier for electrons": "an error in a change of 1.63 eV, against a bar of 0.50 and 1.60 for predicting no change"}}, "known_limit": "Against 12 measured cases on GaN and SiC, ten of this method's conduction edges were within about 0.8 eV, as often high as low. MgO's was about 3 eV too low, and that of an oxide of Al and Ti 1.5 eV too high. So a change in the barrier for electrons between insulators was no better than predicting none.", "caveats": ["By our own rule, a cell is partly crystallised if its cations' strongest Bragg peak is over half a perfect crystal's. Glassy ones have 0.15 to 0.4 of it, and some lie between.", "The hybrid's gaps of these glasses can miss those of real films by about 2 eV either way. Silica's is 9.9 eV against a measured 8.9 (Afanas'ev and Stesmans, 2000), and MgO's barriers on GaN are 2.3 eV for holes and 0.1 for electrons, against a measured 1.2 and 2.8 (Supardan and colleagues, 2019)."], "quench_ps": 14.1, "partly_crystallised": false, "density_g_cm3": 4.703, "optical_permittivity_zz": 3.952, "gap_ev": {"r2scan": 4.336, "hse06": 5.413, "dielectric_dependent_pbe0": 6.2, "dielectric_dependent_pbe0_with_vibrations": 5.739}, "cations": {"Mg": {"anions_around": 4.75, "median_bond_angstrom": 2.016}, "Zr": {"anions_around": 6.25, "median_bond_angstrom": 2.112}}, "largest_force_left_ev_angstrom": 0.015, "structure_from_learned_potential": {"lattice_angstrom": [[11.207, 0.0, 0.0], [0.0, 11.207, 0.0], [0.0, 0.0, 11.207]], "sites_fractional": [["Zr", 0.6231, 0.1346, 0.5213], ["Mg", 0.102, 0.3727, 0.2362], ["Zr", 0.0075, 0.1157, 0.9332], ["O", 0.9017, 0.0265, 0.4673], ["Mg", 0.3296, 0.3259, 0.6482], ["O", 0.2171, 0.9378, 0.2569], ["Mg", 0.8146, 0.2304, 0.7725], ["Zr", 0.3385, 0.7815, 0.6626], ["O", 0.2526, 0.7346, 0.0822], ["O", 0.0183, 0.8168, 0.5238], ["O", 0.3934, 0.4938, 0.2666], ["Zr", 0.5847, 0.4356, 0.5657], ["O", 0.7214, 0.1005, 0.6645], ["O", 0.4597, 0.0576, 0.4895], ["O", 0.6678, 0.8518, 0.7972], ["O", 0.8272, 0.5384, 0.9919], ["Zr", 0.2982, 0.0491, 0.874], ["O", 0.7719, 0.798, 0.1006], ["Mg", 0.4631, 0.1669, 0.1161], ["Zr", 0.2933, 0.0597, 0.5746], ["Mg", 0.9941, 0.0091, 0.6212], ["Zr", 0.4989, 0.8865, 0.422], ["O", 0.3489, 0.1595, 0.7245], ["O", 0.2068, 0.4187, 0.3732], ["Zr", 0.9263, 0.7211, 0.661], ["O", 0.268, 0.9343, 0.7194], ["O", 0.921, 0.8866, 0.7296], ["Mg", 0.5063, 0.4734, 0.1233], ["Zr", 0.7187, 0.4875, 0.8482], ["O", 0.5799, 0.5669, 0.9762], ["O", 0.2486, 0.6433, 0.5832], ["O", 0.3485, 0.4938, 0.0246], ["O", 0.9939, 0.5563, 0.6146], ["O", 0.6997, 0.132, 0.881], ["O", 0.2914, 0.8798, 0.4934], ["Zr", 0.9049, 0.1671, 0.3542], ["O", 0.3534, 0.1914, 0.2506], ["Zr", 0.7851, 0.9802, 0.8013], ["O", 0.3204, 0.0489, 0.0678], ["Zr", 0.5327, 0.1967, 0.8225], ["Zr", 0.632, 0.712, 0.6724], ["O", 0.9463, 0.2923, 0.4722], ["O", 0.7791, 0.7671, 0.5549], ["O", 0.5297, 0.8266, 0.0625], ["O", 0.0356, 0.053, 0.1149], ["Zr", 0.7275, 0.2265, 0.0449], ["Zr", 0.1366, 0.8255, 0.3833], ["O", 0.4762, 0.7239, 0.7846], ["O", 0.1077, 0.4569, 0.8872], ["O", 0.5481, 0.3158, 0.415], ["O", 0.8703, 0.9847, 0.9659], ["Zr", 0.1902, 0.112, 0.1958], ["O", 0.191, 0.6704, 0.3241], ["O", 0.3378, 0.8709, 0.9319], ["O", 0.1705, 0.1886, 0.8888], ["O", 0.0411, 0.6742, 0.8179], ["O", 0.5008, 0.8278, 0.5961], ["O", 0.477, 0.9468, 0.2501], ["O", 0.4036, 0.4514, 0.5273], ["O", 0.7821, 0.6373, 0.753], ["O", 0.6636, 0.9695, 0.4575], ["Zr", 0.6475, 0.9184, 0.1725], ["O", 0.8123, 0.987, 0.2414], ["O", 0.9745, 0.8328, 0.2921], ["Zr", 0.3174, 0.5822, 0.4204], ["Zr", 0.1676, 0.788, 0.9217], ["Zr", 0.2477, 0.3446, 0.9525], ["O", 0.5488, 0.2721, 0.654], ["O", 0.5828, 0.3125, 0.1558], ["O", 0.4847, 0.0299, 0.8546], ["O", 0.2997, 0.2324, 0.4994], ["O", 0.653, 0.5353, 0.2256], ["O", 0.7887, 0.3894, 0.7119], ["Mg", 0.1224, 0.2746, 0.4949], ["Zr", 0.928, 0.8909, 0.1187], ["Zr", 0.1475, 0.5303, 0.7145], ["Zr", 0.8252, 0.8761, 0.4106], ["O", 0.6235, 0.0858, 0.1004], ["O", 0.6615, 0.8009, 0.3223], ["O", 0.8261, 0.2782, 0.2057], ["O", 0.1247, 0.9592, 0.9072], ["O", 0.0842, 0.5136, 0.1318], ["O", 0.1254, 0.0913, 0.5484], ["O", 0.3361, 0.4301, 0.7929], ["O", 0.5702, 0.5218, 0.7405], ["O", 0.5906, 0.6122, 0.527], ["Zr", 0.0017, 0.5704, 0.988], ["Mg", 0.5181, 0.8629, 0.8904], ["Mg", 0.8832, 0.4256, 0.5639], ["Zr", 0.4263, 0.5661, 0.8676], ["O", 0.0207, 0.75, 0.0359], ["O", 0.1586, 0.3765, 0.6379], ["O", 0.737, 0.4445, 0.4606], ["O", 0.7319, 0.1989, 0.3961], ["O", 0.2676, 0.6657, 0.8131], ["O", 0.888, 0.2505, 0.958], ["Mg", 0.2483, 0.5798, 0.1623], ["Mg", 0.5995, 0.6409, 0.3543], ["O", 0.1835, 0.2837, 0.1071], ["O", 0.4066, 0.2383, 0.952], ["Mg", 0.7049, 0.6371, 0.0857], ["Zr", 0.6923, 0.3613, 0.3011], ["Zr", 0.3592, 0.876, 0.1206], ["Zr", 0.3696, 0.3234, 0.3635], ["O", 0.4358, 0.7126, 0.3731], ["O", 0.0852, 0.2063, 0.3107], ["O", 0.6418, 0.3351, 0.918], ["O", 0.9409, 0.1113, 0.7642]]}, "structure_after_r2scan": {"lattice_angstrom": [[11.144, -0.049, -0.247], [-0.049, 11.183, 0.284], [-0.247, 0.284, 11.158]], "sites_fractional": [["Zr", 0.6243, 0.1404, 0.5212], ["Mg", 0.0724, 0.3457, 0.2086], ["Zr", 0.0186, 0.1276, 0.9491], ["O", 0.9137, 0.0214, 0.471], ["Mg", 0.3232, 0.328, 0.6424], ["O", 0.2265, 0.9269, 0.2744], ["Mg", 0.8148, 0.238, 0.7695], ["Zr", 0.3253, 0.7839, 0.6746], ["O", 0.2501, 0.7216, 0.1061], ["O", 0.9979, 0.7943, 0.5185], ["O", 0.4041, 0.5167, 0.2847], ["Zr", 0.5936, 0.4338, 0.5606], ["O", 0.7451, 0.1079, 0.6528], ["O", 0.4602, 0.0499, 0.4994], ["O", 0.6601, 0.8613, 0.7809], ["O", 0.8239, 0.5309, 0.9879], ["Zr", 0.3011, 0.0457, 0.889], ["O", 0.7767, 0.8, 0.0987], ["Mg", 0.4702, 0.1534, 0.1329], ["Zr", 0.2887, 0.0642, 0.5833], ["Mg", 0.9851, 0.0388, 0.6352], ["Zr", 0.5157, 0.9018, 0.413], ["O", 0.3559, 0.1626, 0.7267], ["O", 0.1942, 0.4029, 0.3276], ["Zr", 0.9195, 0.723, 0.671], ["O", 0.2732, 0.9398, 0.7361], ["O", 0.9154, 0.8947, 0.7217], ["Mg", 0.5085, 0.4772, 0.1226], ["Zr", 0.7106, 0.4889, 0.8434], ["O", 0.5805, 0.5716, 0.9667], ["O", 0.2611, 0.6363, 0.5939], ["O", 0.3567, 0.4748, 0.0193], ["O", 0.9826, 0.5564, 0.625], ["O", 0.7001, 0.1403, 0.8692], ["O", 0.2539, 0.8852, 0.5181], ["Zr", 0.9027, 0.1579, 0.3479], ["O", 0.3479, 0.2111, 0.2391], ["Zr", 0.7882, 0.9873, 0.8029], ["O", 0.3211, 0.0351, 0.0829], ["Zr", 0.5253, 0.1959, 0.8261], ["Zr", 0.6237, 0.7199, 0.6687], ["O", 0.9423, 0.2944, 0.4574], ["O", 0.7653, 0.7607, 0.5568], ["O", 0.538, 0.8198, 0.0788], ["O", 0.0426, 0.0386, 0.1214], ["Zr", 0.7309, 0.2366, 0.0413], ["Zr", 0.1341, 0.8121, 0.3953], ["O", 0.474, 0.7311, 0.7858], ["O", 0.1049, 0.4495, 0.8801], ["O", 0.5523, 0.3203, 0.4149], ["O", 0.8717, 0.9899, 0.9701], ["Zr", 0.1984, 0.0983, 0.2051], ["O", 0.2093, 0.6631, 0.3575], ["O", 0.3423, 0.8601, 0.9526], ["O", 0.1743, 0.1851, 0.8699], ["O", 0.0422, 0.6786, 0.8197], ["O", 0.4686, 0.7907, 0.5637], ["O", 0.4981, 0.9793, 0.2448], ["O", 0.4017, 0.4484, 0.5252], ["O", 0.773, 0.6461, 0.7634], ["O", 0.6718, 0.9714, 0.4702], ["Zr", 0.6638, 0.9265, 0.1674], ["O", 0.8237, 0.9932, 0.2464], ["O", 0.9753, 0.8228, 0.2921], ["Zr", 0.3738, 0.6161, 0.4445], ["Zr", 0.1727, 0.7838, 0.9377], ["Zr", 0.248, 0.3349, 0.9517], ["O", 0.558, 0.2677, 0.653], ["O", 0.5877, 0.3153, 0.1583], ["O", 0.4869, 0.0255, 0.8682], ["O", 0.3007, 0.2344, 0.4934], ["O", 0.6579, 0.5407, 0.2156], ["O", 0.7754, 0.3983, 0.7025], ["Mg", 0.1202, 0.2775, 0.4787], ["Zr", 0.9409, 0.8802, 0.1144], ["Zr", 0.1456, 0.5251, 0.7089], ["Zr", 0.8366, 0.8718, 0.4163], ["O", 0.6342, 0.0936, 0.0898], ["O", 0.6729, 0.8124, 0.3234], ["O", 0.8362, 0.2881, 0.202], ["O", 0.1261, 0.9545, 0.9232], ["O", 0.0784, 0.5031, 0.124], ["O", 0.1238, 0.1108, 0.5694], ["O", 0.3296, 0.4244, 0.789], ["O", 0.5634, 0.533, 0.7261], ["O", 0.566, 0.6089, 0.4934], ["Zr", 0.9993, 0.5624, 0.9764], ["Mg", 0.5188, 0.8568, 0.9002], ["Mg", 0.8889, 0.4241, 0.5561], ["Zr", 0.4217, 0.5614, 0.8637], ["O", 0.0178, 0.7392, 0.0365], ["O", 0.1534, 0.3834, 0.6186], ["O", 0.7401, 0.4519, 0.4568], ["O", 0.7277, 0.193, 0.3852], ["O", 0.2653, 0.6637, 0.8244], ["O", 0.889, 0.2594, 0.9573], ["Mg", 0.2243, 0.5671, 0.212], ["Mg", 0.6013, 0.6535, 0.3252], ["O", 0.1434, 0.253, 0.0799], ["O", 0.4005, 0.2238, 0.9585], ["Mg", 0.7108, 0.6395, 0.0741], ["Zr", 0.6989, 0.3633, 0.3002], ["Zr", 0.3697, 0.8561, 0.1449], ["Zr", 0.3607, 0.3397, 0.3581], ["O", 0.4396, 0.7536, 0.3196], ["O", 0.082, 0.1856, 0.31], ["O", 0.6281, 0.3389, 0.9159], ["O", 0.9431, 0.1207, 0.7789]]}, "run_times": ["r²SCAN and HSE06 on the channel's crystal in our DFT code (8 atoms): 8 s on 16 vCPUs (Intel Xeon).", "melt, quench and vibrations of the glass with PET-MAD, 6 runs (108 atoms): 1,157 to 1,258 s each on 4 vCPUs (Intel Xeon).", "r²SCAN relaxation of the glass in our DFT code, 6 runs (108 atoms): 94 to 515 s each on 16 vCPUs (AMD EPYC, Intel Xeon).", "levels of the glass in our DFT code, once with HSE06 and twice with dielectric-dependent PBE0, 6 runs (108 atoms): 250 to 481 s each on 16 vCPUs (AMD EPYC).", "melt and quench of the insulator on the channel with PET-MAD, 10 runs (280 atoms): 632 to 1,877 s each on 16 vCPUs (AMD EPYC, Intel Xeon).", "r²SCAN relaxation of the stack in our DFT code, 10 runs (376 atoms): 176 to 537 s each on 16 vCPUs (AMD EPYC, Intel Xeon)."]}